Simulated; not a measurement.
{"material": "ZrO2 with Si on 12.5% of the cation sites, stress-free", "series": ["Fluorite oxides with 4 Si on cation sites, in a cell of 32 formula units, stress-free: the host changes", "ZrO2 with n Si on cation sites, in a cell of 32 formula units, stress-free: the number n changes", "ZrO2 with 4 X on cation sites, in a cell of 32 formula units, stress-free: the element X changes", "ZrO2 with 4 Si on cation sites, in a cell of 32 formula units, stress-free: the dopants' arrangement changes"], "method": "Plane-wave PAW DFT in our DFT code, with static nuclei, in a neutral periodic cell of 32 formula units, Zr28Si4O64. Structures were searched with the learned potential PET-MAD, which also proposed the steps, and relaxed on r²SCAN+rVV10's forces at the k-point (¼, ¼, ¼). Values in r²SCAN, PBEsol and LDA are each relaxed again in that functional, on its own lattice, and HSE06's are single points on the r²SCAN+rVV10 structures. Energies, gaps and charges are taken on four k-points that include Γ, after a search for lower electronic states, which also tries spin in the main method, and in the others if the gap is narrow. A gap is between the last filled and the first empty level there, a defect's included. The smooth cutoff is centred at 570 eV, or 510 eV in HSE06. The cell's edges are free and its angles held, but for the monoclinic phase's own. The polar phase's long axis is a, its polar and spacer layers alternate along b, and its polar axis is c. Space groups are those of the pure oxides. Each phase was tested for a plateau by relaxing its atoms further, towards 0.001 eV/Å, and then its cell if they moved, and any fall of over 0.5 meV per formula unit was kept. The cations are in one fixed quasi-random arrangement. Coordinations are Hoppe's effective ones, with their weighted bond lengths. The search for the tetragonal phase leans against forms in which Hf and Zr lose their eighth bond, and of two searches for a sevenfold phase, one that keeps it whole is preferred to one that half collapses. Two cells' levels are lined up by the mean electrostatic potential at their O atoms. There is no vibrational, surface or interface energy.", "known_errors": ["The checks against measurements give mean differences, for r²SCAN+rVV10 unless another method is named. Our marks were set beforehand. A value's is in brackets, and changes between compositions or stresses have to be within 50% of their size, with 80% going the right way.", "The polar phase's lattice constants, against measured ones of HfO2 with Ce, Y or Zr and of ZrO2: 0.6% off on 16 values (mark 1%). This met our marks.", "The HSE06 gap, against a film of Hf0.5Zr0.5O2: 6% too high on 1 value (mark 10%). This met our marks.", "The tetragonal phase's energy over the monoclinic's at 0 K, against the heats of that change in hot HfO2 and ZrO2: 28% too high on 2 values (mark 30%); the change is 98% off. This missed our marks.", "Whether the dopants with which one lab found a high remanent polarisation (Y, La, Sr, Ba, Nd, Sm and Er) favour polar over monoclinic HfO2, at 6.25%, more than those with a low one (Al, Ga, In, Mg, Co and Ni): 42 of 42 pairs go the right way. This met our marks. The order within either group wasn't tested.", "Which way HfO2's phases move with more Y, Sr, Ba, Mg or Ce, against experiment: 5 of 6 go the right way. This met our marks. The wrong one is Mg's.", "Other dopants weren't checked, nor the effects of vacancies or strain.", "VASP's r²SCAN+rVV10 differs by 6% on 23 energies (of 36 meV per formula unit on average).", "In undoped crystals, on 33 energies (of 47 meV per formula unit on average), the differences from the RPA are 6% for r²SCAN+rVV10, 33% for r²SCAN, 13% for PBEsol, 35% for LDA and 50% for HSE06.", "A doped cell's stress-free phases are searched twice, the second time harder. So a lower form may remain.", "Another quasi-random arrangement of the dopants changed 84 energies between phases by 24% on average, and 28 meV per formula unit at most."], "doubts": ["Some of these results are doubtful; see the notes after them."], "energy_over_the_monoclinic_phase_meV_per_formula_unit": {"antipolar orthorhombic (Pbca)": {"r²SCAN+rVV10": 68.5, "r²SCAN": 87.7, "PBEsol": 80.9, "LDA": 65.6, "HSE06": 103.2, "methods_agree_on_the_sign": "yes"}, "tetragonal (P4₂/nmc)": {"r²SCAN+rVV10": -73.7, "r²SCAN": -60.3, "PBEsol": -49.2, "LDA": -66.8, "HSE06": -49.2, "methods_agree_on_the_sign": "yes"}}, "lowest_of_these": {"r²SCAN+rVV10": "tetragonal", "r²SCAN": "tetragonal", "PBEsol": "tetragonal", "LDA": "tetragonal", "HSE06": "tetragonal"}, "r²SCAN+rVV10_over_the_polar_phase_in_two_other_quasi_random_arrangements_searched_once_meV_per_formula_unit": [{"monoclinic": -16.4, "tetragonal": -40.5}, "no polar phase was found"], "phases": {"polar orthorhombic (Pca2₁)": {"search": "PET-MAD relaxed 27 starts, of which 0 kept this phase, and r²SCAN+rVV10 refined 2.", "not_found": "In r²SCAN+rVV10 it relaxed to a structure nearer to the tetragonal phase. It ended 0.32 Å rms from the pure tetragonal phase, with 0 atoms over 0.7 Å from its sites, and 19% of the way to the Pbcn phase. That end lies at -48.3 meV per formula unit from the monoclinic phase."}, "monoclinic (P2₁/c)": {"search": "PET-MAD relaxed 99 starts, of which 62 kept this phase, and r²SCAN+rVV10 refined 8.", "r²SCAN+rVV10": {"a_b_c_A": [5.347, 5.115, 5.059], "angles_deg": [90.0, 90.0, 96.3], "volume_per_cation_site_A3": 34.38, "by_element": {"Si": {"coordination": 4.4, "bond_A": 1.706, "bader_charge_e": 3.3}, "Zr": {"coordination": 6.3, "bond_A": 2.122, "bader_charge_e": 2.69}, "O": {"coordination": 2.7, "bond_A": 2.017, "bader_charge_e": -1.38}}}, "r²SCAN": {"a_b_c_A": [5.366, 5.129, 5.074], "angles_deg": [90.0, 90.0, 96.6]}, "PBEsol": {"a_b_c_A": [5.328, 5.085, 5.072], "angles_deg": [90.0, 90.0, 97.0]}, "LDA": {"a_b_c_A": [5.279, 5.046, 5.036], "angles_deg": [90.0, 90.0, 97.0]}, "gap_eV": {"r²SCAN+rVV10": 4.36, "r²SCAN": 4.33, "PBEsol": 3.58, "LDA": 3.58, "HSE06": 5.51}}, "antipolar orthorhombic (Pbca)": {"search": "PET-MAD relaxed 51 starts, of which 50 kept this phase, and r²SCAN+rVV10 refined 3.", "r²SCAN+rVV10": {"a_b_c_A": [5.168, 5.018, 5.089], "volume_per_cation_site_A3": 32.99, "by_element": {"Si": {"coordination": 4.4, "bond_A": 1.717, "bader_charge_e": 3.29}, "Zr": {"coordination": 6.6, "bond_A": 2.142, "bader_charge_e": 2.69}, "O": {"coordination": 2.8, "bond_A": 2.033, "bader_charge_e": -1.38}}}, "r²SCAN": {"a_b_c_A": [5.178, 5.034, 5.103]}, "PBEsol": {"a_b_c_A": [5.16, 5.006, 5.077]}, "LDA": {"a_b_c_A": [5.122, 4.968, 5.036]}, "gap_eV": {"r²SCAN+rVV10": 3.89, "r²SCAN": 3.89, "PBEsol": 3.37, "LDA": 3.37, "HSE06": 5.01}}, "tetragonal (P4₂/nmc)": {"search": "PET-MAD relaxed 91 starts, of which 91 kept this phase, and r²SCAN+rVV10 refined 9.", "r²SCAN+rVV10": {"a_b_c_A": [5.246, 5.048, 5.04], "volume_per_cation_site_A3": 33.36, "by_element": {"Si": {"coordination": 4.2, "bond_A": 1.684, "bader_charge_e": 3.31}, "Zr": {"coordination": 6.4, "bond_A": 2.132, "bader_charge_e": 2.69}, "O": {"coordination": 2.7, "bond_A": 2.016, "bader_charge_e": -1.39}}, "rms_shift_from_the_pure_phase_A": 0.36, "share_of_Hf_and_Zr_with_eight_bonds_of_those_that_vacancies_allow": 0.5}, "r²SCAN": {"a_b_c_A": [5.268, 5.059, 5.049]}, "PBEsol": {"a_b_c_A": [5.228, 5.04, 5.03]}, "LDA": {"a_b_c_A": [5.156, 5.0, 4.997]}, "gap_eV": {"r²SCAN+rVV10": 4.44, "r²SCAN": 4.43, "PBEsol": 3.93, "LDA": 3.89, "HSE06": 5.59}}, "non-polar orthorhombic (Pbcn)": {"search": "PET-MAD relaxed 27 starts, of which 0 kept this phase, and r²SCAN+rVV10 refined 2.", "not_found": "In r²SCAN+rVV10 it relaxed to a structure nearer to the tetragonal phase. It ended 0.32 Å rms from the pure tetragonal phase, with 0 atoms over 0.7 Å from its sites, and 19% of the way to the Pbcn phase. That end lies at -48.3 meV per formula unit from the monoclinic phase."}}, "r²SCAN+rVV10_structure_of_the_polar_start's_end": {"cell_A": [[10.479, 0.0, 0.0], [0.0, 10.016, 0.0], [0.0, 0.0, 10.072]], "fractional_positions": {"Si": "0.0033 0.9912 0.0125; 0.2464 0.5166 0.2724; 0.5312 0.5035 0.5361; 0.4686 0.7413 0.7655", "Zr": "0.0114 0.0157 0.5075; 0.9902 0.2320 0.2421; 0.0003 0.2408 0.7692; 0.9991 0.4899 0.0179; 0.9985 0.4983 0.5058; 0.9885 0.7603 0.2675; 0.0119 0.7519 0.7708; 0.2628 0.0224 0.2727; 0.2525 0.0016 0.7704; 0.2605 0.2669 0.0437; 0.2514 0.2772 0.5163; 0.2414 0.4941 0.7746; 0.2528 0.7485 0.0181; 0.2358 0.7566 0.5060; 0.4948 0.9984 0.0274; 0.5051 0.9708 0.5464; 0.5042 0.2679 0.2947; 0.4881 0.2527 0.7730; 0.5135 0.5228 0.0032; 0.4923 0.7339 0.2828; 0.7277 0.9871 0.2844; 0.7512 0.9957 0.7871; 0.7292 0.2469 0.0152; 0.7461 0.2289 0.5243; 0.7531 0.4913 0.2633; 0.7607 0.4999 0.7592; 0.7588 0.7511 0.0197; 0.7656 0.7473 0.5351", "O": "0.1547 0.1293 0.1504; 0.1033 0.1590 0.3982; 0.1528 0.1323 0.6484; 0.0772 0.0843 0.8981; 0.0968 0.3647 0.1350; 0.1754 0.4281 0.3910; 0.0965 0.3780 0.6349; 0.1477 0.3507 0.8894; 0.1625 0.6139 0.1678; 0.0764 0.6622 0.4187; 0.1616 0.6317 0.6533; 0.1084 0.6139 0.9066; 0.0761 0.8752 0.1064; 0.1418 0.8949 0.3709; 0.1021 0.8785 0.6262; 0.1699 0.8469 0.8655; 0.4061 0.1502 0.1504; 0.3516 0.1525 0.3959; 0.4033 0.1016 0.6578; 0.3354 0.1236 0.9068; 0.3359 0.4059 0.1923; 0.4317 0.3909 0.4512; 0.3350 0.3478 0.6820; 0.3967 0.3801 0.9222; 0.4115 0.6552 0.1123; 0.3229 0.6339 0.3572; 0.4366 0.6052 0.6291; 0.3568 0.6382 0.8614; 0.3304 0.9001 0.1288; 0.3896 0.8765 0.4029; 0.3551 0.8410 0.6589; 0.4258 0.8649 0.8869; 0.6551 0.1263 0.1553; 0.5935 0.1071 0.4082; 0.6479 0.1024 0.6512; 0.5849 0.1379 0.9049; 0.5913 0.3811 0.1392; 0.6750 0.3453 0.3766; 0.5892 0.3671 0.6325; 0.6479 0.3909 0.8882; 0.6533 0.6262 0.1349; 0.5737 0.5803 0.3848; 0.6703 0.5837 0.5992; 0.5914 0.6509 0.8583; 0.5745 0.8860 0.1783; 0.6392 0.8519 0.4194; 0.5893 0.8364 0.6800; 0.6679 0.9081 0.9426; 0.9153 0.0918 0.1076; 0.8517 0.1280 0.3748; 0.8988 0.1185 0.6321; 0.8327 0.1569 0.8678; 0.8481 0.3599 0.1288; 0.9204 0.3867 0.3633; 0.8478 0.3690 0.6270; 0.9067 0.3932 0.8711; 0.9058 0.6168 0.1405; 0.8378 0.6299 0.3853; 0.9098 0.6216 0.6432; 0.8535 0.6395 0.8843; 0.8274 0.8513 0.1776; 0.8929 0.8790 0.4152; 0.8509 0.8611 0.6774; 0.9140 0.8917 0.9177"}}, "notes_on_the_results": {"doubts": ["The cell that is listed as the monoclinic phase is strongly distorted, and lies 35% of the way to the tetragonal phase.", "Of two searches for the stress-free monoclinic phase, before any neutral vacancy was added, the less distorted cell was kept, which lay 35% of the way to another phase or variant. The other, at 41%, was 3 meV per formula unit lower in r²SCAN+rVV10.", "The cell that is listed as tetragonal is so only on average. It has distorted with the cell's own period, and only 50% of the Hf and Zr that could have eight bonds keep them. An undistorted tetragonal phase would lie higher."]}, "run_times": ["one phase's search with PET-MAD, and its r²SCAN+rVV10 relaxations in our DFT code, 15 runs (96 atoms): 239 to 1,203 s each on 4 vCPUs (AMD EPYC).", "one phase's search with PET-MAD, and its r²SCAN+rVV10 relaxations in our DFT code, 5 runs (96 atoms): 323 to 881 s each on 8 vCPUs (AMD EPYC).", "tighter r²SCAN+rVV10 relaxations of the phases in our DFT code, 9 runs (96 atoms): 87 to 145 s each on 8 vCPUs (Intel Xeon).", "r²SCAN+rVV10 single points in our DFT code, with a search for lower electronic states and Bader charges (96 atoms): 566 s on 8 vCPUs (AMD EPYC).", "the phases, bands and saddle relaxed again in r²SCAN, in our DFT code, with steps from PET-MAD (96 atoms): 186 s on 4 vCPUs (AMD EPYC).", "tighter r²SCAN relaxations of the phases in our DFT code (96 atoms): 171 s on 8 vCPUs (Intel Xeon).", "r²SCAN single points in our DFT code, with a search for lower electronic states (96 atoms): 145 s on 8 vCPUs (AMD EPYC).", "the phases, bands and saddle relaxed again in PBEsol, in our DFT code, with steps from PET-MAD (96 atoms): 162 s on 4 vCPUs (AMD EPYC).", "tighter PBEsol relaxations of the phases in our DFT code (96 atoms): 95 s on 8 vCPUs (AMD EPYC).", "PBEsol single points in our DFT code, with a search for lower electronic states (96 atoms): 41 s on 8 vCPUs (AMD EPYC).", "the phases, bands and saddle relaxed again in LDA, in our DFT code, with steps from PET-MAD (96 atoms): 260 s on 4 vCPUs (AMD EPYC).", "tighter LDA relaxations of the phases in our DFT code (96 atoms): 120 s on 8 vCPUs (Intel Xeon).", "LDA single points in our DFT code, with a search for lower electronic states (96 atoms): 34 s on 8 vCPUs (AMD EPYC).", "HSE06 single points in our DFT code, with a search for lower electronic states (96 atoms): 29 s on one H200.", "r²SCAN+rVV10 single points in our DFT code, with a search for lower electronic states (96 atoms): 89 s on 8 vCPUs (AMD EPYC)."]}